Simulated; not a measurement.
{"formula": "Sc2Mn5AlB2", "space_group": "P4/mbm", "property": "orbital make-up of the electronic states", "method": {"name": "r²SCAN, with Löwdin's projections of the states", "program": "our DFT code", "known_error": "In our tests on 61 crystals, our DFT code and VASP agreed within 0.05 eV on a centre and 1 point on a share nine times in ten, but another choice of orbitals often changes a share by 10 to 60% of itself, and typically moves a centre by 0.1 eV, or by 0.3 for an early metal's d and 0.7 for a metal's p."}, "notes": ["Our DFT code projects the states on free atoms' orbitals, made orthogonal by Löwdin's method, and our own script averages over energy, so counts and shares are approximate.", "A shell's centre is the mean energy of the middle 80% of its filled states, over all its element's atoms, and its marks are the means around their 10% and 90% points. Its count includes its share of the bonds, so a formally empty shell has one too.", "Energies are from the Fermi level, and states are counted down to −12 eV, or −17 for Sc 3d, Al 3p and B 2p. A shell may have gaps between its marks, so its centre is a mean and needn't be a level. Weight in a distant band can pull a mark far out, and the centre too.", "Densities of states are of both spins, and are converged to about 5%, except beside narrow peaks and in dips. Those at the Fermi level are averaged over about 0.1 eV, so beside a steep edge they take in its tail.", "The rest of the states lies in shells that aren't named, such as most elements' outer s, or in no orbital, as between the atoms. Most metals' empty p shells aren't projected on, so their neighbours' counts and shares take in part of that weight.", "The d shell of Sc is wide enough to take in part of the neighbours' states, so its weight in the filled states and at the Fermi level can be too high.", "The remaining notes are on the crystal's structure and ground state.", "r²SCAN can give a metal moments that are too large, or that the real one lacks, and can choose the wrong order."], "caution": "The crystal's structure or ground state is in some doubt; see the notes after the results.", "values": {"filled_shells": {"Sc 3d": {"electrons_per_atom": 1.9, "centre_eV": -2.16, "lower_mark_eV": -5.4, "upper_mark_eV": -0.4}, "Mn 3d": {"electrons_per_atom": 5.8, "centre_eV": -2.57, "lower_mark_eV": -4.4, "upper_mark_eV": -0.9}, "Al 3p": {"electrons_per_atom": 2.7, "centre_eV": -3.07, "lower_mark_eV": -6.1, "upper_mark_eV": -1.2}, "B 2p": {"electrons_per_atom": 2.8, "centre_eV": -3.58, "lower_mark_eV": -5.6, "upper_mark_eV": -1.6}}, "states_at_the_fermi_level_per_eV_per_atom": 0.55, "mean_states_per_eV_per_atom_in_ranges_from_the_fermi_level": {"−1.5 to 0 eV": 0.57, "−0.3 to 0 eV": 0.46, "0 to 0.3 eV": 0.71, "0 to 1.5 eV": 0.79}, "shares_at_the_fermi_level_percent": {"Mn 3d": 63, "Sc 3d": 18, "B 2p": 4, "Al 3p": 3, "the rest": 12}, "states_at_the_fermi_level_per_eV_per_atom_of_its_element": {"Sc 3d": 0.49, "Mn 3d": 0.69, "Al 3p": 0.16, "B 2p": 0.11}}, "structure": {"cell": {"a": 9.129, "c": 3.114}, "sites": [["Sc", "4g", 0.1759, 0.6759, 0], ["Mn", "2c", 0, 0.5, 0.5], ["Mn", "8j", 0.0694, 0.2231, 0.5], ["Al", "2a", 0, 0, 0], ["B", "4g", 0.3815, 0.8815, 0]], "relaxed_in": "r²SCAN", "starting_structure": "a calculated one from the Alexandria database"}, "ground_state": {"method": "r²SCAN", "program": "our DFT code", "energy_above_hull_meV_per_atom": 63, "magnetic_order": "ferromagnetic", "kind_of_order_is_decided_in_this_method": false}, "notes_on_the_results": {"notes": ["Within 1.5 eV of the Fermi level the density of states, per eV and atom and averaged over about 0.1 eV, is highest (1.10) at the upper end of that range. Within 1.5 eV of the Fermi level it is lowest (0.43) at −0.40 eV.", "The remaining notes are on the crystal's structure and ground state.", "The magnetic order is undecided, since the lowest states are too close to rank with confidence."]}, "run_times": {"this_property": ["Our DFT code, r²SCAN single point with density of states (20 atoms, 176 k-points, 1,344-point k-mesh for the density of states, spin-polarised): 99 s on 16 vCPUs (Intel Xeon)."]}}